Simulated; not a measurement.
{"formula": "MgNiCoF6", "space_group": "P-31c", "property": "lattice thermal conductivity", "of": {"temperature_K": 300}, "method": {"name": "the phonons' Boltzmann equation with three-phonon, four-phonon and isotope scattering but none by spins, and wave-like tunnelling between branches, on forces from r²SCAN+U", "program": "The DFT code, phono3py 4.13 and FourPhonon 1.3, with our own scripts for the force constants", "known_error": "In our test of r²SCAN near 300 K on 44 crystals that are bonded in three dimensions, it lay typically 13% above single crystals' measured values and 50% above polycrystals', and one in ten was off by a factor of 2. None of those was a metal or a magnet, or held hydrogen."}, "notes": ["The crystal is taken as perfectly ordered, and any mixing of its elements on one kind of site, as in a solid solution, would usually lower the conductivity, and greatly if their masses differ widely.", "The conductivity is a mean over directions, for the perfect lattice as it is at 0 K, whether or not that survives to this temperature.", "The force constants were fitted to the forces in 78 randomly displaced supercells, with Born charges found by perturbation theory with PBEsol+U, on the crystal as relaxed in that, with a U of 3.32 eV on Co and 6.2 eV on Ni.", "The forces are those of the ferrimagnetic state that was calculated, at 0 K. Heat that the spins carry is left out, and so is their scattering of phonons. That scattering would lower the lattice's part, above all where the spins are disordered. In our test at 300 K, MnF₂, MnO and MnTe, and NiO and Fe₂O₃ with a U, came out at 0.7 to 1.4 times their measured conductivities, but Cr₂O₃ at 3.4 times.", "The strongest bonds set the cubic forces' share, which says little of a loosely held atom.", "The carriers' medians are weighted by the heat that each mode carries, and that of the free path needn't be the product of the other two. These medians follow whichever modes still carry the heat, so more scattering can raise them.", "Branches are counted from the lowest at each wavevector.", "The phonons' mesh has 405 wavevectors, and a listed mode's share of the heat is that of all its equivalent wavevectors together. The modes nearest Γ also stand for the longer waves that the mesh misses, so their shares, and those of the lowest frequencies, depend on the mesh.", "Tunnelling between branches is in the conductivity, and is left out of the shares of the heat and of the medians.", "The heat capacity and the diffusivity too are the vibrations' alone.", "Wavevectors q are in the reciprocal axes of the conventional cell.", "The remaining notes are on the crystal's structure and ground state.", "In our tests on five chlorides and bromides, the gap in r²SCAN with a U was up to 1.5 eV too narrow. We have tested no fluoride, whose gap may be several eV too narrow.", "r²SCAN+U can choose the wrong magnetic order, or give one to a crystal that really has none."], "structure": {"cell": {"a": 5.116, "c": 8.71}, "sites": [["Mg", "2c", "1/3", "2/3", 0.25], ["Ni", "2b", 0, 0, 0], ["Co", "2d", "2/3", "1/3", 0.25], ["F", "12i", 0.0091, 0.3363, 0.1285]], "relaxed_in": "r²SCAN+U (U = 2.4 eV on Ni and 2.3 eV on Co)", "starting_structure": "a calculated one from the Alexandria database"}, "values": {"conductivity_W_per_m_K": 8.2, "conductivity_by_axis_W_per_m_K": {"a": 8.6, "b": 8.6, "c": 7.5}, "isotopically_pure_conductivity_W_per_m_K": 8.3, "conductivity_in_100_nm_grains_W_per_m_K": 5.8, "conductivity_by_axis_within_one_100_nm_grain_W_per_m_K": {"a": 6.0, "b": 6.0, "c": 5.4}, "frequency_below_which_heat_is_carried_in_100_nm_grains_cm-1": {"50%": 95, "90%": 232}, "percent_of_heat_by_the_lowest_three_branches_in_100_nm_grains": 58, "lattice_thermal_diffusivity_mm2_per_s": 2.6, "isochoric_heat_capacity_MJ_per_m3_K": 3.14, "heat_carriers": {"median_free_path_nm": 30, "median_speed_km_per_s": 3.2, "median_lifetime_ps": 8.8, "percent_of_heat_capacity_that_carries_half_the_heat": 1.0}, "frequency_below_which_heat_is_carried_cm-1": {"50%": 77, "90%": 199}, "percent_of_heat_by_frequency_cm-1": {"0 to 50": 22, "50 to 100": 44, "100 to 150": 15, "150 to 200": 10, "200 to 250": 4, "250 to 300": 2, "over 300": 4}, "percent_of_heat_by_branch": {"1": 27, "2": 18, "3": 24, "4": 5, "5": 3, "6": 2, "7 to 54": 21}, "modes_that_carry_the_most_heat": [{"branch": 3, "at": "q = (1/9, 0, 0)", "equivalent_wavevectors": 6, "frequency_cm-1": 54, "speed_km_per_s": 6.4, "lifetime_ps": 22, "percent_of_heat": 6.6}, {"branch": 1, "at": "q = (1/9, 0, 1/5)", "equivalent_wavevectors": 12, "frequency_cm-1": 32, "speed_km_per_s": 2.9, "lifetime_ps": 56, "percent_of_heat": 6.0}, {"branch": 1, "at": "q = (1/9, 0, 0)", "equivalent_wavevectors": 6, "frequency_cm-1": 28, "speed_km_per_s": 3.4, "lifetime_ps": 51, "percent_of_heat": 4.3}, {"branch": 3, "at": "q = (1/9, 0, 1/5)", "equivalent_wavevectors": 12, "frequency_cm-1": 73, "speed_km_per_s": 6.1, "lifetime_ps": 9.5, "percent_of_heat": 4.3}, {"branch": 2, "at": "q = (1/9, 0, 1/5)", "equivalent_wavevectors": 12, "frequency_cm-1": 41, "speed_km_per_s": 3.6, "lifetime_ps": 18, "percent_of_heat": 3.0}, {"branch": 3, "at": "q = (0, 0, 1/5)", "equivalent_wavevectors": 2, "frequency_cm-1": 41, "speed_km_per_s": 5.2, "lifetime_ps": 42, "percent_of_heat": 2.8}, {"branch": 2, "at": "q = (1/9, 0, 0)", "equivalent_wavevectors": 6, "frequency_cm-1": 32, "speed_km_per_s": 3.8, "lifetime_ps": 23, "percent_of_heat": 2.4}, {"branch": 1, "at": "q = (1/9, 0, 2/5)", "equivalent_wavevectors": 12, "frequency_cm-1": 51, "speed_km_per_s": 3.3, "lifetime_ps": 21, "percent_of_heat": 2.3}], "heat_capacity_weighted_anharmonic_linewidth_percent_of_frequency": 1.5, "cubic_forces_at_classical_thermal_displacements_percent_of_harmonic": 19, "four_phonon_percent_of_heat_carrying_phonons_scattering": 5, "tunnelling_percent_of_conductivity": 7}, "ground_state": {"method": "r²SCAN+U", "program": "dft", "energy_above_hull_meV_per_atom": 40, "magnetic_order": "ferrimagnetic"}, "notes_on_the_results": {"notes": ["The conductivity would be 5% higher without four-phonon scattering, and unchanged in the relaxation-time approximation.", "Our own correction for the longest sound waves, which phono3py's mesh samples poorly, gives 13% of the conductivity.", "The grains' walls are taken to scatter every phonon. The conductivity in grains includes 0.55 W/(m K) of tunnelling, which was calculated again with the walls' scattering added to the modes' widths. The values by axis within one grain include tunnelling.", "Tunnelling isn't calculated again for the mean values without four-phonon scattering and with one isotope of each element, but is held at 0.55 W/(m K).", "By the fitted force constants, the lowest optical mode at Γ is 108 cm⁻¹, moving the atoms mostly along c, with 70% of its kinetic energy on Co and 20% on F; and the lowest mode of the waves that double the cell, at A, is 72 cm⁻¹, moving the atoms mostly perpendicular to c, with 46% of its kinetic energy on F, 25% on Co and 21% on Ni. A mode can be low because its atoms are heavy, so these shares needn't show which atom is held most loosely.", "A separate calculation of its harmonic spectrum, by frozen waves, found no imaginary mode at its own wavevectors."]}, "run_times": {"this_property": ["Drawing of randomly displaced supercells: 3 s on 4 vCPUs (AMD EPYC).", "r²SCAN+U single point, 82 runs (spin-polarised): from 16 s (54 atoms, 6 k-points) to 80 s (90 atoms, 6 k-points) on 16 vCPUs (AMD EPYC), summing to 49 min.", "PBEsol+U single point, 5 runs (18 atoms, spin-polarised): from 7 s (48 k-points, light settings) to 25 s (320 k-points) on 4 vCPUs (AMD EPYC), summing to 59 s.", "PBEsol+U search for the lowest filling of the orbitals, 2 runs (18 atoms, 18 k-points, spin-polarised, light settings): 6 to 92 s each on 4 vCPUs (AMD EPYC).", "PBEsol+U relaxation (18 atoms, 48 k-points, spin-polarised, 4 steps): 15 s on 4 vCPUs (AMD EPYC).", "PBEsol+U single point with band energies, 2 runs (18 atoms, 320 k-points, spin-polarised): 11 s (bands at 21 k-points) and 15 s (bands at 51 k-points) on 16 vCPUs (AMD EPYC).", "PBEsol+U DFPT permittivity and Born charges with their ground state (18 atoms, 48 k-points, further k-points of its own for the field's response, spin-polarised): 56 s on 16 vCPUs (AMD EPYC).", "phono3py and FourPhonon, phonon Boltzmann transport with three-phonon scattering and randomly sampled four-phonon processes, after a fit of force constants to given forces (18 atoms, 405 three-phonon q-points): 3.6 min on 16 vCPUs (AMD EPYC).", "Together these used 14 vCPU-hours."]}}